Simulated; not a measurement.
{"formula": "Sr8NiPd2", "space_group": "C2/m", "property": "orbital make-up of the electronic states", "method": {"name": "r²SCAN+rVV10, with Löwdin's projections of the states", "program": "our DFT code", "known_error": "In our tests on 61 crystals, our DFT code and VASP agreed within 0.05 eV on a centre and 1 point on a share nine times in ten, but another choice of orbitals often changes a share by 10 to 60% of itself, and typically moves a centre by 0.1 eV, or by 0.3 for an early metal's d and 0.7 for a metal's p."}, "notes": ["Our DFT code projects the states on free atoms' orbitals, made orthogonal by Löwdin's method, and our own script averages over energy, so counts and shares are approximate."], "caution": "Some of these results are doubtful; see the notes after them.", "structure": {"cell": {"a": 14.24, "b": 7.874, "c": 8.054, "beta": 89.67}, "sites": [["Sr", "4i", 0.1982, 0, 0.1159], ["Sr", "4i", 0.2881, 0, 0.6031], ["Sr", "8j", 0.0374, 0.2411, 0.7428], ["Ni", "2a", 0, 0, 0], ["Pd", "4i", 0.0959, 0, 0.4513]], "relaxed_in": "r²SCAN+rVV10", "starting_structure": "a calculated one from the Alexandria database"}, "values": {"filled_shells": null, "shares_at_the_fermi_level_percent": null}, "ground_state": {"method": "r²SCAN+rVV10", "program": "our DFT code", "energy_above_hull_meV_per_atom": 105, "magnetic_order": "ferromagnetic", "kind_of_order_is_decided_in_this_method": false}, "notes_on_the_results": {"notes": ["A run for this analysis departs from the ground state's: a moment differs by 0.38 μB. So one of the two isn't converged, or they are in different states. For that reason its figures, which follow, don't count as the crystal's values. Filled states per atom, of the shells that this analysis covers, with their centre, and in brackets their mean energies around the 10% and the 90% mark: Ni 3d, 9.3 electrons at −1.41 eV (−1.53 to −1.23); Pd 4d, 9.7 electrons at −2.73 eV (−3.31 to −2.13). Energies are from the Fermi level, and states are counted down to −12 eV. A shell may have gaps between its marks, and a little weight in a distant band can pull either one far out.", "A run for this analysis departs from the ground state's: a moment differs by 0.38 μB. So one of the two isn't converged, or they are in different states. For that reason its figures, which follow, don't count as the crystal's values. States at the Fermi level, per eV and per atom of each element: Sr 4d 0.547, Ni 3d 0.146 and Pd 4d 0.081. So the states there are 68% Sr 4d, 2% Ni 3d, 3% Pd 4d and 27% in other orbitals. The d shell of Sr is wide enough to take in part of its neighbours' states, so its share can be too high. All the states, of both spins, per eV and atom: 0.583 at the Fermi level. Below it they average 0.557 over 0.3 eV and 1.075 over 1.5 eV, and above it 0.794 and 1.054. Within 1.5 eV of the Fermi level, and averaged over about 0.1 eV, that density is highest (3.85) at −1.40 eV, and stays above half of that from −1.53 to −1.27 eV, which reaches beyond those 1.5 eV. It is lowest (0.55) at −0.20 eV.", "The remaining notes are on the crystal's structure and ground state.", "The magnetic order is undecided, since no order with opposed spins was tried. DFT often gives a metal weak moments that the real one lacks, so this one's may not be real."]}, "run_times": {"this_property": ["Our DFT code, r²SCAN+rVV10 single point with density of states, 4 runs (11 atoms, 800-point k-mesh for the density of states, spin-polarised): from 5.4 min (5×5×5 k-mesh) to 15 min (448 k-points) on 16 vCPUs, summing to 33 min.", "Of these, the runs added for the analysis of the shells (methods run: r²SCAN+rVV10) used 5.5 vCPU-hours.", "Of these, the runs added for the analysis of the Fermi level (methods run: r²SCAN+rVV10) used 3.3 vCPU-hours.", "A calculation may also rest on runs that weren't added for it."]}}